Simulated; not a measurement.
{"property": "capture of carriers at a defect's level", "host": "monoclinic HfO₂", "formula": "HfO2", "space_group": "P2_1/c", "defect": "Si on a site of Hf next to Si on a site of Hf", "symbol": "Si_Hf–Si_Hf", "level": "(-2/-3)", "method": "Every value is calculated by DFT, and not measured, in our plane-wave PAW DFT code. Each is under its method's name: the screened hybrid HSE06; DD-r²SCAN, which is r²SCAN with a share of 1/ε∞ = 0.22 of unscreened exact exchange; the middle-range hybrid HISS; or plain r²SCAN, whose gap is too narrow. The cell has 144 sites, on r²SCAN's lattice, with one mean-value k-point and smooth cutoffs centred on 510 eV (HSE06 and HISS) and 540 eV (DD-r²SCAN and r²SCAN). Each charge's start came from a search of many sites, shapes and spins in r²SCAN and HSE06, on an earlier build. HSE06 relaxed those starts. To find two states that a downhill path joins, one charge's structure is then given the other charge and relaxed. Each method relaxed both states at those spins, and followed each along the line through the minima, with closed shells kept unpolarised. Lower electronic states were searched for at both minima's structures, and not at the other points. The points take a looser SCF tolerance than the default, which moved a test's energy by under 0.2 meV. Where the carrier leaves its orbital on the defect, the difference of the two curves is extended as a straight line. Levels have Kumagai and Oba's correction (Phys. Rev. B 89, 195205), and count from that method's own band edges. The ions beyond the cell are added, as a second vibration that a point charge displaces, to the relaxation energies, Huang–Rhys factors, light, barriers and cross-sections. Cross-sections follow Alkauskas, Yan and Van de Walle (Phys. Rev. B 90, 075202), on each method's anharmonic curves. All take HSE06's electron–phonon coupling with the bands within 26 meV of the edge, uncorrected for the cell's charge, and a point charge's Sommerfeld factor at HSE06's harmonic mean mass. That analysis is by our own code. There is no spin–orbit coupling, dispersion term, vibrational entropy or narrowing of the gap by vibrations.", "lab_check": {"result": "This kind missed most of the marks that were set before it was compared with measurements. Only its levels passed. The figures are HSE06's, mostly for Si, Ge and GaN, and no gate oxide or silicon nitride was checked.", "levels": "Passed in HSE06 and DD-r²SCAN, and missed in the other two. 55 of 57 were found, and missed by 0.13 eV on average (10% of the gap), and by up to 0.67. DD-r²SCAN's missed by 0.13, HISS's by 0.18 and r²SCAN's by 0.28. Differences within a host missed by 0.14 eV, which is 90% of their mean size, though those over 0.2 eV had the right sign in 93% of pairs. The only three in oxides (Ga₂O₃ and ZnO) were all about 0.4 eV too shallow (34 to 71% of their depth). HSE06's gaps of GaN and AlN are 8% too narrow, and the other hybrids' 5 to 16% too wide. Oxides' gaps may be further off.", "relaxation_energies": "Missed. 20 were too large by 0.17 eV on average (53% of the measured mean), as an offset and not a factor, and the other hybrids' were larger still. In GaN about 0.07 eV of that comes from how the measured ones are defined. Changes within a host were good to 28%, and those over 0.1 eV had the right sign in 96% of pairs. Ten phonon energies were 37% too low, largely as they leave out the ions beyond the cell.", "light": "Missed. All 16 energies were too low, by 0.45 eV on average (17%; DD-r²SCAN's missed by 12% and HISS's by 11%) and by up to 1.3 in ZnO, though changes over 0.2 eV within a host all had the right sign. Ten widths in GaN were within 11% on average, but their order was unreliable.", "cross_sections": "Missed badly. 30 of 44 got a value. The 16 that release under three times their relaxation energy were off by a median factor of 10, and by up to 10⁵. The other 14 were off by a median factor of about 6,000, and by up to 10¹⁰ or more, nearly all too low, as were all 7 at attractive centres.", "barriers": "Missed. The cross-sections' own had a value for only 11, which missed by 0.02 eV on average, or as much as their size. Of the 16 classical barriers on the curves, 8 were under 0.1 eV, and the rest were 0.12 to 2.3 eV. So a high barrier or a small cross-section here doesn't show that the real capture is slow."}, "known_error": "A random sample, of 69 levels of 25 defects, was repeated in HSE06 in a cell about twice as large, at one k-point. In gaps over 2 eV the levels moved by 0.3% of the gap on average, the relaxation energies by 1.5% of their mean and the barriers by 5% of theirs. In narrower gaps those were 1.3%, 7% and 27%, the last mostly in a few cases. Cross-sections typically moved under twofold, but at worst by over 10⁵ (in Ge). By the later, fuller set of those repeats, about one in nine distances between the minima, and one in seven Huang–Rhys factors, moved by 10% or more. Searching 26 crossings in all coordinates changed their barriers by about 20% of their mean, and lowered 5 by over 0.1 eV. In a small cell, VASP's HSE06 repeated 172 sums of the two relaxation energies to 0.3% of their mean in the wider gaps, and to 0.5% in the narrower. In one more it ended in another electronic state, and was 55% higher. A barrier that rests on an extended curve is rough. Searching 61 defects again, with three times the random moves, found a lower state at 7 of their 183 stable charges (4%).", "definitions": "Q is the mass-weighted distance along the straight line from the higher charge's minimum (x = 0) to the lower's (x = 1). A charge's relaxation energy is its energy at the other's structure above its own minimum. Its phonon energy is from the cell's curvature along Q about that minimum, and its Huang–Rhys factor counts the phonons in its relaxation. A barrier on the curves is the least classical energy at which the two states meet, with the carrier at its band's edge. Tunnelling or a crossing off the line can make a real activation energy far lower, and a repulsive centre's field adds to it. Marcus's is (released − λ)²/4λ, for the mean relaxation energy λ, where the two are within twofold. A capture is inverted if it releases more than the final charge's relaxation energy. Light's energies are vertical ones, between the level and that band's edge. They're given where they lie in the gap and both charges keep the carrier on the defect, and don't show that it glows. A width is at half height, for a Gaussian. It takes one vibration along the line for all those in the cell, and so is narrower than they would give wherever soft and stiff ones both take part. A cross-section is for direct capture by many phonons alone, into one final structure, and is the coefficient over √(3kT/m), with the density-of-states mass. It leaves out capture through excited or hydrogen-like states, other vibrations, Auger capture and light, so a real one can be far larger. The carrier is taken to be in its band, though many oxides trap holes by themselves. A host's atom between the sites, with an empty site beside it, has sometimes just swung aside by about 1 Å, with its bonds whole. A small v is a vacancy.", "notes_with_values_in_HSE06_unless_they_name_another_method": ["In this host HSE06 traps a hole with no defect, about 0.11 eV from its band's edge. So a defect binds one only by as much as its level is deeper than that.", "Some of these results are doubtful; see the notes after them."], "band_gap_eV": {"HSE06": 5.72, "DD-r²SCAN": 6.58, "HISS": 6.58, "r²SCAN": 4.59}, "level_above_valence_band_eV": {"HSE06": 5.47, "DD-r²SCAN": 5.98, "HISS": 6.23, "r²SCAN": 4.59}, "distance_between_the_minima_u½Å": {"HSE06": 5.79, "DD-r²SCAN": 8.17, "HISS": 8.36, "r²SCAN": 5.71}, "longest_move_of_an_atom_Å": {"HSE06": 0.6, "DD-r²SCAN": 1.13, "HISS": 1.16, "r²SCAN": 0.6}, "part_of_each_relaxation_energy_from_ions_beyond_the_cell_eV": 0.28, "states": [{"charge": -2, "net_spin_μB": 0, "structure_in_HSE06": "One Si lies 0.75 Å from a 7-fold site of Hf, with 4 O at 1.61 to 1.68 Å. One Si lies 0.89 Å from a 7-fold site of Hf, with 3 O at 1.72 to 1.77 Å. Those two atoms are 3.34 Å apart.", "relaxation_energy_eV": {"HSE06": 2.11, "DD-r²SCAN": 2.37, "HISS": 2.56, "r²SCAN": 1.78}, "phonon_energy_meV": {"HSE06": 47, "DD-r²SCAN": 43, "HISS": 43, "r²SCAN": 46}, "Huang_Rhys_factor": {"HSE06": 42.0, "DD-r²SCAN": 52.0, "HISS": 56.0, "r²SCAN": 36.0}}, {"charge": -3, "net_spin_μB": 1, "structure_in_HSE06": "One Si lies 0.59 Å from a 7-fold site of Hf, with 3 O at 1.67 to 1.69 Å. One Si lies 0.52 Å from a 7-fold site of Hf, with 3 O at 1.75 to 1.83 Å. Those two atoms are 3.36 Å apart.", "relaxation_is_a_rough_one_from_an_extended_curve_in": "HSE06, DD-r²SCAN, HISS and r²SCAN", "relaxation_energy_eV": {"HSE06": 1.9, "DD-r²SCAN": 3.06, "HISS": 3.37, "r²SCAN": 1.73}, "phonon_energy_meV": {"HSE06": 27, "DD-r²SCAN": 32, "HISS": 33, "r²SCAN": 27}, "Huang_Rhys_factor": {"HSE06": 63.0, "DD-r²SCAN": 89.0, "HISS": 97.0, "r²SCAN": 58.0}}], "electron_capture": {"reaction": "Si_Hf–Si_Hf(-2) + e⁻ → Si_Hf–Si_Hf(-3)", "centre": "repulsive", "energy_released_eV": {"HSE06": 0.25, "DD-r²SCAN": 0.6, "HISS": 0.35, "r²SCAN": 0.0}, "barrier_rests_on_an_extended_curve_in": "DD-r²SCAN, HISS and r²SCAN", "Marcus's_barrier_eV": {"HSE06": 0.38, "DD-r²SCAN": 0.41, "HISS": 0.58, "r²SCAN": 0.44}, "absorbed_light_that_frees_the_carrier_eV": {"HSE06": 2.36, "DD-r²SCAN": 2.97, "HISS": 2.91, "r²SCAN": 1.78}, "no_cross_section": "No usable electron–phonon coupling was obtained."}, "hole_capture": {"reaction": "Si_Hf–Si_Hf(-3) + h⁺ → Si_Hf–Si_Hf(-2)", "centre": "attractive", "energy_released_eV": {"HSE06": 5.47, "DD-r²SCAN": 5.98, "HISS": 6.23, "r²SCAN": 4.59}, "barrier_on_the_curves_eV": {"HSE06": "not found, as the level stops moving", "DD-r²SCAN": "not found, as the level stops moving", "HISS": "not found, as the level stops moving", "r²SCAN": "not found, as the level stops moving"}, "Marcus's_barrier_eV": {"HSE06": 1.49, "DD-r²SCAN": 0.98, "HISS": 0.9, "r²SCAN": 1.15}, "emitted_light_eV": {"HSE06": 3.36, "DD-r²SCAN": 3.61, "HISS": 3.67, "r²SCAN": 2.81}, "its_width_at_0_K_eV": {"HSE06": 0.41, "DD-r²SCAN": 0.41, "HISS": 0.42, "r²SCAN": 0.4}, "no_cross_section": "No usable electron–phonon coupling was obtained."}, "agreement_between_methods": {"the_level_lies": {"in the gap's upper half": "HSE06, DD-r²SCAN and HISS", "outside the gap": "r²SCAN"}, "the_electron's_capture_is": {"not inverted": "HSE06, DD-r²SCAN, HISS and r²SCAN"}, "the_hole's_capture_is": {"inverted": "HSE06, DD-r²SCAN, HISS and r²SCAN"}, "range_of_λ_among_the_hybrids_as_percent_of_its_mean": 37}, "atoms_in_HSE06": {"orbital_that_takes_the_carrier": "By Löwdin's projections at x = 0.5 and one k-point, which can make like atoms differ, it has 49% on Si1 (mostly p), 7% on Si2 (mostly p), 7% on O4 (mostly p) and 6% on O1 (mostly p), and 3% on the half of the atoms that is furthest from the defect.", "bonds_and_near_distances_that_change_most_Å_from_-2_to_-3": ["O4–Si1 1.677 → 2.569", "Hf4–O4 2.500 → 2.162", "Hf2–O1 2.479 → 2.210", "Hf1–O4 2.372 → 2.136", "Hf3–O4 2.263 → 2.082", "O7–Hf5 2.290 → 2.192"], "columns": "atom | place at x = 0, in Å from the defect's middle | move to x = 1, in Å | moments at x = 0 and 1, in μB | Bader charges likewise", "nearest_atoms": ["Si1 | -0.89 1.36 0.41 | 0.17 -0.32 -0.20 | 0.00 0.55 | 3.28 2.49", "Si2 | 0.89 -1.36 -0.41 | 0.29 -0.28 -0.14 | 0.00 0.01 | 1.87 1.83", "O1 | -0.14 -0.06 0.23 | 0.60 -0.10 0.03 | 0.00 0.06 | -1.68 -1.65", "O2 | -0.17 2.39 -0.62 | 0.10 -0.10 -0.05 | 0.00 0.05 | -1.56 -1.55", "O3 | -0.29 1.69 1.91 | -0.14 -0.15 -0.12 | 0.00 0.04 | -1.54 -1.54", "O4 | -2.44 1.84 0.82 | -0.46 0.22 0.29 | 0.00 0.04 | -1.57 -1.39", "O5 | -0.23 -2.64 -0.64 | 0.01 -0.03 -0.04 | 0.00 0.00 | -1.53 -1.52", "O6 | 0.81 -0.98 -2.12 | 0.06 -0.07 -0.10 | 0.00 0.00 | -1.52 -1.51", "Hf1 | -1.66 3.06 2.69 | -0.06 -0.07 -0.07 | 0.00 0.01 | 2.76 2.76", "Hf2 | 1.35 0.31 2.19 | -0.01 0.04 0.04 | 0.00 0.01 | 2.73 2.74", "Hf3 | -3.41 3.39 -0.51 | 0.00 -0.03 0.08 | 0.00 0.01 | 2.77 2.77", "O7 | -2.33 4.41 1.21 | 0.06 0.09 0.01 | 0.00 0.00 | -1.42 -1.41", "Hf4 | -3.89 0.33 2.18 | 0.04 0.09 -0.03 | 0.00 0.01 | 2.75 2.77", "Hf5 | -1.23 6.02 0.01 | -0.01 -0.01 0.01 | 0.00 0.00 | 2.76 2.76"]}, "curves_in_HSE06": {"columns": "x | Q in u½Å | the cell's energy in eV above its own minimum, of Si_Hf–Si_Hf(-2) | of Si_Hf–Si_Hf(-3). Brackets mark a point that the curve leaves out, as one charge's electrons are changing their state there or before it, and a dash one that wasn't obtained.", "points": ["-0.40 | -2.33 | 2.658 | (3.376)", "-0.32 | -1.85 | 1.448 | (2.172)", "-0.23 | -1.32 | 0.629 | (1.357)", "-0.16 | -0.94 | 0.282 | (1.014)", "0.00 | 0.00 | 0.000 | (0.737)", "0.17 | 0.96 | 0.172 | (0.899)", "0.33 | 1.93 | 0.523 | 0.892", "0.50 | 2.89 | 0.903 | 0.587", "0.67 | 3.86 | 1.244 | 0.286", "0.83 | 4.82 | 1.538 | 0.077", "1.00 | 5.79 | 1.823 | 0.000", "1.23 | 7.11 | 2.303 | 0.165", "1.43 | 8.29 | 2.918 | 0.617", "1.64 | 9.49 | 3.811 | 1.411", "1.85 | 10.73 | 5.066 | 2.610"]}, "host_crystal": {"primitive_cell_Å": ["5.1136 0.0000 -0.0068", "0.0000 5.1816 0.0000", "-0.8647 0.0000 5.2237"], "supercell_matrix": [[-1, 2, -1], [1, 2, 1], [2, -1, -1]], "nearest_image_Å": 12.4, "means_over_directions_in_r²SCAN": {"optical_permittivity": 4.55, "static_permittivity": 17.6, "mean_longitudinal_optical_phonon_meV": 83}, "masses_of_one_band_and_valley_in_HSE06": {"electron": {"density_of_states": 1.6, "harmonic_mean": 1.3}, "hole": {"density_of_states": 3.1, "harmonic_mean": 2.7}}}, "notes_on_the_results": {"notes_with_values_in_HSE06_unless_they_name_another_method": ["This Si_Hf–Si_Hf(-2) lies 0.12 eV above the lowest that was found at that charge, and so is metastable. The level between the two charges' lowest states is at 5.59 eV from the valence band's edge.", "At the other charge's structure Si_Hf–Si_Hf(-2) has a lower electronic state than the one whose values are given: by 0.36 eV in HSE06 (net spin 0 μB), 0.65 eV in DD-r²SCAN (net spin 0 μB), 0.66 eV in HISS (net spin 0 μB) and 0.37 eV in r²SCAN (net spin 0 μB).", "Si_Hf–Si_Hf(-3) is never the lowest charge (a negative U), by at least 0.15 eV: -2 and -4 are equal at 5.44 eV from the valence band's edge.", "In the search for starts this pair at -3 lay above its separated parts at every Fermi level, so there it isn't bound, and would last only while they can't move.", "In HSE06, DD-r²SCAN, HISS and r²SCAN the level stops moving along the line before it reaches the valence band. An excited state, which an extended curve may follow, or other motions could still take it there, so this doesn't show that holes are captured slowly.", "In HSE06, DD-r²SCAN, HISS and r²SCAN an atom moves by over 0.6 Å, so one straight vibration describes the change only roughly.", "In DD-r²SCAN and HISS an atom ended over 0.25 Å from its start, so the values are for another structure than HSE06's.", "In r²SCAN the level lies outside the gap, so one of the two charges would give up its carrier to a band."]}, "run_times": ["HSE06 relaxation and search for lower electronic states in our DFT code, 4 runs (144 atoms): 32 to 51 s each on one H100.", "HSE06 in our DFT code: both charges' relaxations, the points of both curves, and the searches for lower electronic states (144 atoms): 267 s on one H100.", "HSE06 relaxation of the perfect supercell, and band edges in the primitive cell, in our DFT code (144 atoms): 19 s on one H200.", "DD-r²SCAN in our DFT code: both charges' relaxations, the points of both curves, and the searches for lower electronic states (144 atoms): 420 s on one H100.", "DD-r²SCAN relaxation of the perfect supercell, and band edges in the primitive cell, in our DFT code (144 atoms): 17 s on one H200.", "HISS in our DFT code: both charges' relaxations, the points of both curves, and the searches for lower electronic states (144 atoms): 393 s on one H100.", "HISS relaxation of the perfect supercell, and band edges in the primitive cell, in our DFT code (144 atoms): 49 s on one H200.", "r²SCAN in our DFT code: both charges' relaxations, the points of both curves, and the searches for lower electronic states (144 atoms): 1,806 s on 32 vCPUs (Intel Xeon 6975P-C).", "r²SCAN relaxation of the perfect supercell, and band edges in the primitive cell, in our DFT code (144 atoms): 20 s on 32 vCPUs (AMD EPYC)."]}